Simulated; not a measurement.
{"formula": "FrAgGeO3", "space_group": "C2/m", "property": "refractive index and optical absorption", "method": {"name": "r²SCAN by independent particles, moved to HSE06's gap, without excitons, local fields, phonons or spin–orbit coupling", "program": "dft", "known_error": "In our tests on 54 crystals with direct gaps over 1.2 eV, it missed the refractive index measured below the gap by 3% on average, while Abbe numbers were about a quarter too high, and absorption near the edge was often only half the measured."}, "notes": ["The onsets share the error of HSE06's gap. In our tests on 80 compounds of Cu or Ag, HSE06 missed the measured gap by 0.35 eV on average, and was usually too narrow.", "The remaining notes are on the crystal's structure and ground state.", "Nearly all the compounds of Fr from which the hull is built are copies of like elements' compounds, so a missing competing phase is likelier than usual.", "r²SCAN puts Cu's and Ag's filled d levels too high, so such a compound's gap is typically 0.8 to 1.5 eV too narrow, and can close."], "values": {"refractive_index_at_long_wavelengths": 1.76, "electronic_permittivity": 3.1, "refractive_index_at_589_nm": 1.8, "refractive_index_at_589_nm_by_polarisation": {"at 19° from a": 1.73, "at 12° from c": 1.81, "along b": 1.86}, "birefringence_at_long_wavelengths": 0.111, "birefringence_at_589_nm": 0.135, "abbe_number": 27, "onset_of_direct_absorption_at_1_per_μm_eV": 4.22, "onset_above_band_gap_eV": 1.12, "onset_of_direct_absorption_at_10_per_μm_eV": 4.98, "direct_absorption_at_589_nm_per_μm": 0, "efficiency_of_an_ideal_solar_cell_0.5_μm_thick_by_direct_absorption_percent": 0.3}, "structure": {"cell": {"a": 13.278, "b": 6.29, "c": 7.641, "beta": 120.66}, "sites": [["Fr", "4i", 0.1912, 0, 0.7064], ["Ag", "4g", 0, 0.2448, 0], ["Ge", "4i", 0.4545, 0, 0.6165], ["O", "4i", 0.3975, 0, 0.3429], ["O", "8j", 0.0808, 0.2636, 0.3121]], "relaxed_in": "r²SCAN", "starting_structure": "a guess, made by putting other elements into another crystal's structure, with its cell estimated from like compounds, by learned potentials and a fit to DFT's volumes"}, "ground_state": {"method": "r²SCAN", "program": "dft", "energy_above_hull_meV_per_atom": 29, "magnetic_order": "none"}, "notes_on_the_results": {"notes": ["Every transition is moved up by 0.92 eV, which makes the least direct gap 3.17 eV, as in HSE06. The band gap in HSE06 is 3.10 eV, and without phonons nothing is absorbed between the two.", "The transition across r²SCAN's least direct gap, at Γ, is weak: its Kane energy 2|p|²/m is 0.03 eV, as a mean over polarisations. The first transition at that point whose mean Kane energy is 1 eV or more lies 1.71 eV higher.", "Direct absorption that is under 1 per μm, but can still matter in a thick piece, begins at the least direct gap of 3.17 eV.", "Some polarisation reaches 1 per μm at 3.93 eV, and at 4.87 eV all of them do, a spread of 0.94 eV. The first polarisation lies along b and the last perpendicular to the bc plane, 90° apart.", "Up to 10 eV, the mean ε₂, smoothed by 0.1 eV, has peaks of 3.5 at 5.3 eV and 3.8 at 6.8 eV.", "Sunlight (AM1.5G) offers 1.3 mA/cm² above the band gap of 3.10 eV, of which a film 500 nm thick on a mirror, with no reflection at its front, absorbs 0.1 by direct transitions. With only the radiative loss of a perfect absorber with that gap, a film's efficiency would be 0.3%."]}, "run_times": {"this_property": ["HSE06 single point with band energies (12 atoms, 36 k-points, bands at 4 k-points): 29 s on 32 vCPUs (Intel Xeon).", "r²SCAN single point with independent-particle optics, 2 runs (12 atoms, 72 k-points): 34 s (1 k-point for the optics, 21 empty bands) and 12 min (52 empty bands, k·p interpolation between the k-points) on 4 vCPUs (Intel Xeon).", "Together these used 65 vCPU-minutes."]}}